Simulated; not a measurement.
{"material": "amorphous BeO on monolayer MoS₂", "family": "amorphous insulators on monolayer channels", "design": {"channel": "MoS2", "host": "Be", "guest": null, "share": 0.3, "nitrogen": 0}, "what": "one periodic stack of amorphous BeO and monolayer MoS₂, with two interfaces", "formula": "Be84Mo12H8O88S24", "method": "A stack is periodic, with one perfect trigonal prismatic sheet of 12 formula units between the two faces of a film of the insulator. The film was melted and quenched alone by the learned potential PET-MAD, with every mass set to 25 u, and four hydrogens on each face, which extra anions balance (two H₂O in an oxide). Restraints kept it within 21 Å, the anions apart, and each hydrogen on an anion near its face. That potential, with D3's dispersion, laid the sheet on the film and set the stack's height. Then r²SCAN+rVV10 relaxed its atoms for up to about eight steps at Γ, and r²SCAN at one other k-point lined up the sheet and the film's middle by the potentials at their atoms. The insulator's edges are medians over 6 cells of the glass alone, which PET-MAD quenched and r²SCAN relaxed. They are from PBE0 with 1/ε∞ of exact exchange, in one snapshot of PET-MAD's zero-point and 300 K vibrations. The sheet is cut from the 2H crystal, as r²SCAN+rVV10 relaxes that. Its edges are the free sheet's in HSE06, each moved as spin–orbit coupling moves r²SCAN's. The code is our DFT code, but for the crystal, the spin–orbit shifts and the glass's ε∞, which are VASP's.", "check_against_measurements": {"summary": "This method failed its check, against 20 barriers for holes by photoemission on MoS₂ and WS₂ of one or more layers. A change of insulator was 1.31 eV off (root mean square), where 0.5 was allowed and predicting no change gives 1.28. The values were 1.0 eV off, and the worst, one each of TiO₂ and ZnO, 2.5 eV. Three changes of channel on silica were 0.95 eV off, against 0.57. Six conduction edges by internal photoemission were from 0.4 eV too low to 1.4 eV too high. These figures are from before hydrogen was tethered to the anions in the melt. The channel's gap, which the barrier for electrons subtracts, is unchecked, as are the density, the permittivity and the bonds.", "properties": {}}, "caveats": ["The barriers rest on the dipoles of the film's faces, which the potential and the assumed amount of hydrogen set, and the standard errors leave that out. The potential feels no long-range field, and nothing keeps a film unpolarised. So a stack's barriers are for the film's middle, between faces whose own can differ by 2 eV. An insulator that is grown on a sheet may meet it quite differently, and its screening of the sheet's gap isn't included.", "A stack has a gap if r²SCAN gives it over 0.3 eV at its one k-point. The others are averaged in, and the mean is unsound if they are the majority.", "By our own rule, a cell is partly crystallised if its cations' strongest Bragg peak is over half a perfect crystal's. Glassy ones have 0.15 to 0.4 of it, and some lie between.", "The hybrid's gaps of these glasses can miss those of real films by about 2 eV either way. Silica's is 9.9 eV against a measured 8.9 (Afanas'ev and Stesmans, 2000).", "The quick quench leaves defects in some films, such as molecules of water, or silicon with under four anions."], "this_stack": {"electron_barrier_ev": 3.666, "hole_barrier_ev": 2.58, "r2scan_gap_at_one_k_point_ev": 2.061}, "mean_of_all_stacks": {"electron_barrier_ev": 4.102, "hole_barrier_ev": 2.145, "percent_with_a_gap": 100.0}, "partly_crystallised": false, "strongest_bragg_peak_of_the_cations": 0.141, "closest_pair_across_without_hydrogen": {"atoms": "S–Be", "angstrom": 2.82}, "hydrogens_on_no_anion": 0, "oxygens_with_two_or_more_hydrogens": 0, "quench_ps": 15.6, "structure_from_learned_potential": {"lattice_angstrom": [[11.0, 0.0, 0.0], [-5.5, 9.526, 0.0], [0.0, 0.0, 22.66]], "sites_fractional": [["Mo", 0.1864, 0.6889, 0.0567], ["S", 0.8529, 0.3564, 0.9892], ["S", 0.8537, 0.355, 0.1266], ["Mo", 0.3529, 0.0222, 0.0574], ["S", 0.0183, 0.6879, 0.9889], ["S", 0.0219, 0.6903, 0.1263], ["Mo", 0.1854, 0.1872, 0.057], ["S", 0.8526, 0.8553, 0.9894], ["S", 0.857, 0.8597, 0.1255], ["Mo", 0.3533, 0.5229, 0.0573], ["S", 0.0201, 0.1888, 0.9882], ["S", 0.0202, 0.1892, 0.1259], ["Mo", 0.5197, 0.8551, 0.0577], ["S", 0.1872, 0.5223, 0.9882], ["S", 0.187, 0.5242, 0.1249], ["Mo", 0.5205, 0.3553, 0.058], ["S", 0.1864, 0.0215, 0.9885], ["S", 0.1869, 0.0224, 0.1262], ["Mo", 0.6866, 0.6897, 0.0592], ["S", 0.3539, 0.3554, 0.9891], ["S", 0.3522, 0.3547, 0.1246], ["Mo", 0.854, 0.0238, 0.057], ["S", 0.5217, 0.6881, 0.99], ["S", 0.518, 0.689, 0.1271], ["Mo", 0.6867, 0.1889, 0.0576], ["S", 0.3531, 0.8559, 0.9888], ["S", 0.3523, 0.8552, 0.126], ["Mo", 0.8537, 0.5226, 0.0585], ["S", 0.5212, 0.1899, 0.989], ["S", 0.5198, 0.1881, 0.1263], ["Mo", 0.0211, 0.8559, 0.0573], ["S", 0.6872, 0.5245, 0.991], ["S", 0.6865, 0.522, 0.1276], ["Mo", 0.0205, 0.3555, 0.0571], ["S", 0.6865, 0.0226, 0.9888], ["S", 0.6868, 0.0228, 0.126], ["Be", 0.9564, 0.3815, 0.727], ["O", 0.4663, 0.1992, 0.8313], ["O", 0.9259, 0.8051, 0.3229], ["O", 0.163, 0.9608, 0.6582], ["O", 0.4799, 0.5821, 0.6662], ["O", 0.5931, 0.1055, 0.5582], ["O", 0.3328, 0.0183, 0.4013], ["O", 0.096, 0.3822, 0.7465], ["Be", 0.5447, 0.8018, 0.5644], ["Be", 0.5945, 0.2035, 0.6661], ["Be", 0.1537, 0.4693, 0.5106], ["Be", 0.9222, 0.5706, 0.7349], ["Be", 0.61, 0.2738, 0.3432], ["O", 0.9673, 0.453, 0.6615], ["O", 0.107, 0.5228, 0.3333], ["O", 0.9329, 0.0798, 0.5164], ["O", 0.0768, 0.6869, 0.7235], ["O", 0.9011, 0.5288, 0.4578], ["Be", 0.6607, 0.4369, 0.7222], ["O", 0.2559, 0.68, 0.7919], ["Be", 0.8076, 0.4969, 0.3997], ["O", 0.7709, 0.9515, 0.7015], ["Be", 0.8231, 0.7098, 0.6843], ["Be", 0.9955, 0.2252, 0.7676], ["O", 0.9117, 0.8909, 0.8373], ["O", 0.8832, 0.5432, 0.3361], ["Be", 0.4921, 0.0392, 0.3866], ["Be", 0.1067, 0.0367, 0.6194], ["O", 0.1598, 0.0673, 0.8428], ["Be", 0.4013, 0.7287, 0.3332], ["O", 0.3202, 0.1449, 0.7457], ["O", 0.8355, 0.9831, 0.3252], ["O", 0.0247, 0.4583, 0.5478], ["O", 0.2485, 0.5746, 0.6873], ["Be", 0.7722, 0.0996, 0.6873], ["Be", 0.6814, 0.0646, 0.6021], ["Be", 0.7573, 0.2876, 0.7696], ["O", 0.7734, 0.737, 0.6261], ["O", 0.839, 0.2661, 0.471], ["O", 0.88, 0.2466, 0.3125], ["Be", 0.3316, 0.3653, 0.4737], ["O", 0.1186, 0.5114, 0.4497], ["Be", 0.505, 0.548, 0.6045], ["O", 0.4434, 0.7427, 0.8709], ["O", 0.5347, 0.4373, 0.7509], ["O", 0.8468, 0.1782, 0.6141], ["Be", 0.2517, 0.0923, 0.4083], ["O", 0.5922, 0.1293, 0.3316], ["Be", 0.0378, 0.6111, 0.3477], ["Be", 0.8815, 0.0664, 0.5829], ["Be", 0.4137, 0.6787, 0.6731], ["Be", 0.0706, 0.9039, 0.8442], ["O", 0.8407, 0.2109, 0.7386], ["Be", 0.5899, 0.8318, 0.4531], ["Be", 0.5724, 0.6029, 0.4996], ["Be", 0.3881, 0.249, 0.6015], ["O", 0.1338, 0.4166, 0.247], ["Be", 0.0441, 0.623, 0.5654], ["O", 0.8951, 0.8784, 0.4342], ["Be", 0.3675, 0.8692, 0.2797], ["O", 0.66, 0.354, 0.4014], ["Be", 0.3064, 0.8056, 0.5941], ["Be", 0.8456, 0.8645, 0.2906], ["O", 0.2153, 0.1808, 0.5851], ["O", 0.6907, 0.9469, 0.411], ["Be", 0.4102, 0.4604, 0.7136], ["O", 0.1208, 0.7356, 0.3913], ["Be", 0.1211, 0.5969, 0.6711], ["Be", 0.6267, 0.2946, 0.8569], ["O", 0.8851, 0.4418, 0.7706], ["Be", 0.9358, 0.154, 0.3396], ["Be", 0.4882, 0.1275, 0.2806], ["Be", 0.6837, 0.2561, 0.455], ["O", 0.3204, 0.93, 0.558], ["O", 0.3226, 0.7115, 0.2695], ["O", 0.5257, 0.65, 0.5542], ["O", 0.6895, 0.1989, 0.8316], ["Be", 0.4593, 0.3776, 0.3051], ["Be", 0.2485, 0.5396, 0.7584], ["Be", 0.984, 0.9796, 0.4904], ["Be", 0.6484, 0.8571, 0.7529], ["Be", 0.5275, 0.097, 0.8182], ["Be", 0.977, 0.348, 0.6095], ["Be", 0.7864, 0.1084, 0.8216], ["O", 0.3427, 0.36, 0.2612], ["Be", 0.0683, 0.6494, 0.4524], ["O", 0.3913, 0.9965, 0.2493], ["Be", 0.4973, 0.6118, 0.3802], ["O", 0.945, 0.1585, 0.8312], ["O", 0.7984, 0.5565, 0.6947], ["Be", 0.0249, 0.0758, 0.8188], ["O", 0.4972, 0.4745, 0.3583], ["Be", 0.8202, 0.7982, 0.7829], ["O", 0.9573, 0.1411, 0.4107], ["O", 0.434, 0.7968, 0.6182], ["Be", 0.1343, 0.7172, 0.7906], ["O", 0.9541, 0.0044, 0.629], ["O", 0.4337, 0.1496, 0.6394], ["Be", 0.9345, 0.9795, 0.7038], ["O", 0.747, 0.6066, 0.3981], ["O", 0.6961, 0.4458, 0.867], ["Be", 0.8977, 0.1653, 0.4698], ["O", 0.731, 0.779, 0.2464], ["O", 0.3789, 0.5265, 0.7734], ["O", 0.7496, 0.6445, 0.5093], ["O", 0.5208, 0.8619, 0.5033], ["Be", 0.1901, 0.3083, 0.5769], ["O", 0.6755, 0.3602, 0.5132], ["O", 0.108, 0.725, 0.5109], ["O", 0.6146, 0.0631, 0.6678], ["Be", 0.9984, 0.8986, 0.3768], ["Be", 0.5312, 0.8812, 0.8381], ["O", 0.1025, 0.794, 0.8342], ["O", 0.6798, 0.9526, 0.8132], ["O", 0.5711, 0.0996, 0.4461], ["O", 0.0487, 0.1116, 0.7448], ["O", 0.8773, 0.5779, 0.5789], ["O", 0.3337, 0.9042, 0.7013], ["Be", 0.8398, 0.6538, 0.3416], ["Be", 0.7749, 0.8809, 0.6352], ["O", 0.4424, 0.9446, 0.8116], ["O", 0.4927, 0.8107, 0.7248], ["O", 0.7036, 0.931, 0.5883], ["O", 0.5652, 0.762, 0.3247], ["Be", 0.5245, 0.353, 0.5252], ["O", 0.5963, 0.6951, 0.4402], ["Be", 0.1977, 0.5396, 0.3911], ["O", 0.1195, 0.044, 0.3714], ["Be", 0.197, 0.3349, 0.2757], ["O", 0.2399, 0.3965, 0.5175], ["Be", 0.3175, 0.0432, 0.686], ["O", 0.1082, 0.2634, 0.331], ["O", 0.1196, 0.9776, 0.5094], ["Be", 0.27, 0.8656, 0.3835], ["O", 0.4059, 0.1884, 0.531], ["O", 0.4978, 0.4401, 0.4724], ["O", 0.5218, 0.2852, 0.2934], ["Be", 0.4802, 0.2708, 0.7629], ["Be", 0.6782, 0.27, 0.5643], ["Be", 0.1821, 0.3959, 0.6815], ["O", 0.3511, 0.6036, 0.3794], ["O", 0.9079, 0.828, 0.7274], ["O", 0.2771, 0.3265, 0.6929], ["Be", 0.9507, 0.4212, 0.4805], ["O", 0.6628, 0.7208, 0.778], ["O", 0.4956, 0.4064, 0.588], ["Be", 0.482, 0.9091, 0.6742], ["Be", 0.7997, 0.523, 0.5118], ["O", 0.1537, 0.7083, 0.6199], ["Be", 0.3789, 0.8401, 0.7579], ["Be", 0.3013, 0.1162, 0.815], ["O", 0.3996, 0.8676, 0.3536], ["Be", 0.1832, 0.8808, 0.5234], ["O", 0.1111, 0.3413, 0.6212], ["Be", 0.4329, 0.083, 0.5715], ["Be", 0.834, 0.4721, 0.6366], ["Be", 0.8439, 0.9801, 0.4044], ["Be", 0.7601, 0.7172, 0.445], ["O", 0.7067, 0.3254, 0.6261], ["Be", 0.5325, 0.578, 0.7808], ["Be", 0.1162, 0.1797, 0.3914], ["Be", 0.5493, 0.0124, 0.4997], ["Be", 0.2441, 0.1342, 0.5187], ["Be", 0.2091, 0.1911, 0.7259], ["Be", 0.202, 0.5655, 0.272], ["O", 0.6191, 0.2764, 0.7323], ["Be", 0.6765, 0.9126, 0.3462], ["Be", 0.0317, 0.3686, 0.3036], ["Be", 0.5867, 0.4579, 0.4085], ["Be", 0.8014, 0.6695, 0.5746], ["Be", 0.1651, 0.8204, 0.6758], ["O", 0.2466, 0.2169, 0.4455], ["H", 0.7362, 0.7144, 0.2197], ["H", 0.7805, 0.2166, 0.3153], ["H", 0.3592, 0.3505, 0.2199], ["H", 0.6012, 0.7442, 0.2866], ["H", 0.398, 0.7513, 0.9055], ["H", 0.6382, 0.4817, 0.8813], ["H", 0.3158, 0.6941, 0.8288], ["H", 0.8546, 0.8873, 0.8704]]}, "structure_after_r2scan": {"lattice_angstrom": [[11.0, 0.0, 0.0], [-5.5, 9.526, 0.0], [0.0, 0.0, 22.66]], "sites_fractional": [["Mo", 0.2695, 0.7423, 0.0554], ["S", 0.9357, 0.4096, 0.9861], ["S", 0.9354, 0.4077, 0.1244], ["Mo", 0.4354, 0.0754, 0.0557], ["S", 0.1025, 0.7418, 0.9868], ["S", 0.1039, 0.7425, 0.125], ["Mo", 0.2687, 0.241, 0.0544], ["S", 0.9362, 0.9083, 0.9869], ["S", 0.9365, 0.9098, 0.1245], ["Mo", 0.4356, 0.5757, 0.0537], ["S", 0.1021, 0.2417, 0.9858], ["S", 0.1028, 0.2414, 0.1239], ["Mo", 0.6024, 0.9089, 0.0545], ["S", 0.2663, 0.5737, 0.9865], ["S", 0.2699, 0.575, 0.1235], ["Mo", 0.6036, 0.4093, 0.0548], ["S", 0.269, 0.0741, 0.9862], ["S", 0.2697, 0.0763, 0.1247], ["Mo", 0.769, 0.7425, 0.0561], ["S", 0.4365, 0.4082, 0.9853], ["S", 0.4361, 0.4093, 0.1225], ["Mo", 0.9361, 0.0757, 0.055], ["S", 0.6047, 0.7429, 0.9856], ["S", 0.5989, 0.7412, 0.1229], ["Mo", 0.7694, 0.2422, 0.0548], ["S", 0.4357, 0.9104, 0.9864], ["S", 0.4366, 0.909, 0.1243], ["Mo", 0.9365, 0.5757, 0.056], ["S", 0.6019, 0.2415, 0.9861], ["S", 0.603, 0.2424, 0.1241], ["Mo", 0.1035, 0.9089, 0.0558], ["S", 0.7715, 0.5781, 0.9873], ["S", 0.7688, 0.5752, 0.1248], ["Mo", 0.1015, 0.4078, 0.0553], ["S", 0.7697, 0.0757, 0.9857], ["S", 0.7688, 0.0751, 0.1238], ["Be", 0.9376, 0.3674, 0.7264], ["O", 0.4504, 0.1886, 0.8365], ["O", 0.9021, 0.7907, 0.3204], ["O", 0.1439, 0.9485, 0.6626], ["O", 0.4637, 0.5703, 0.6682], ["O", 0.5744, 0.0923, 0.5605], ["O", 0.3139, 0.0117, 0.4014], ["O", 0.0763, 0.3683, 0.7479], ["Be", 0.5327, 0.7928, 0.5655], ["Be", 0.5789, 0.1926, 0.6688], ["Be", 0.1399, 0.4458, 0.5085], ["Be", 0.9049, 0.5572, 0.7348], ["Be", 0.589, 0.262, 0.3434], ["O", 0.9509, 0.4414, 0.6614], ["O", 0.0916, 0.5145, 0.3317], ["O", 0.9195, 0.0697, 0.5133], ["O", 0.0591, 0.6751, 0.7241], ["O", 0.8877, 0.5192, 0.4563], ["Be", 0.6429, 0.424, 0.7235], ["O", 0.236, 0.6676, 0.7937], ["Be", 0.7899, 0.4838, 0.3985], ["O", 0.7504, 0.9339, 0.7065], ["Be", 0.8085, 0.6987, 0.6846], ["Be", 0.976, 0.213, 0.771], ["O", 0.8921, 0.8786, 0.8391], ["O", 0.8649, 0.5302, 0.335], ["Be", 0.4716, 0.0299, 0.3881], ["Be", 0.0873, 0.0272, 0.6263], ["O", 0.1411, 0.0537, 0.847], ["Be", 0.3837, 0.7204, 0.3327], ["O", 0.3036, 0.133, 0.7503], ["O", 0.8177, 0.9742, 0.3223], ["O", 0.019, 0.4543, 0.5457], ["O", 0.2315, 0.5626, 0.689], ["Be", 0.7322, 0.0658, 0.7031], ["Be", 0.6726, 0.0601, 0.6034], ["Be", 0.7414, 0.2768, 0.7734], ["O", 0.7654, 0.7307, 0.6258], ["O", 0.8236, 0.2567, 0.4678], ["O", 0.8615, 0.2393, 0.3076], ["Be", 0.3155, 0.3505, 0.4692], ["O", 0.0989, 0.4656, 0.4458], ["Be", 0.4916, 0.5383, 0.6062], ["O", 0.4318, 0.7304, 0.8735], ["O", 0.5169, 0.4241, 0.753], ["O", 0.8325, 0.1829, 0.5987], ["Be", 0.2372, 0.0927, 0.4014], ["O", 0.5687, 0.1166, 0.332], ["Be", 0.0195, 0.5993, 0.3472], ["Be", 0.8658, 0.0632, 0.579], ["Be", 0.3967, 0.6657, 0.6744], ["Be", 0.0498, 0.8902, 0.8473], ["O", 0.8214, 0.1963, 0.7414], ["Be", 0.5771, 0.8228, 0.4531], ["Be", 0.5568, 0.5915, 0.5002], ["Be", 0.3786, 0.242, 0.6065], ["O", 0.1171, 0.4157, 0.242], ["Be", 0.0303, 0.61, 0.5643], ["O", 0.8821, 0.869, 0.4322], ["Be", 0.3468, 0.8605, 0.2803], ["O", 0.6427, 0.3422, 0.4016], ["Be", 0.2911, 0.7945, 0.5953], ["Be", 0.8283, 0.8561, 0.2872], ["O", 0.2014, 0.1672, 0.5926], ["O", 0.6771, 0.9372, 0.4105], ["Be", 0.3927, 0.448, 0.7158], ["O", 0.0959, 0.7296, 0.3902], ["Be", 0.1048, 0.584, 0.6709], ["Be", 0.6113, 0.2851, 0.8631], ["O", 0.8692, 0.4297, 0.7711], ["Be", 0.9167, 0.145, 0.3348], ["Be", 0.4632, 0.1157, 0.2817], ["Be", 0.6688, 0.2438, 0.4551], ["O", 0.3033, 0.9196, 0.5598], ["O", 0.3084, 0.7058, 0.2684], ["O", 0.5143, 0.6408, 0.5557], ["O", 0.6743, 0.1883, 0.8362], ["Be", 0.4396, 0.3696, 0.3053], ["Be", 0.2303, 0.5269, 0.7599], ["Be", 0.9728, 0.9731, 0.4874], ["Be", 0.6275, 0.8373, 0.7574], ["Be", 0.5111, 0.0864, 0.8232], ["Be", 0.9642, 0.3397, 0.6052], ["Be", 0.7683, 0.0956, 0.8292], ["O", 0.33, 0.3615, 0.2583], ["Be", 0.0324, 0.6607, 0.4512], ["O", 0.3634, 0.9859, 0.2506], ["Be", 0.4807, 0.6016, 0.3803], ["O", 0.9279, 0.1479, 0.8354], ["O", 0.7801, 0.5443, 0.6958], ["Be", 0.0066, 0.0635, 0.8226], ["O", 0.4859, 0.4692, 0.3577], ["Be", 0.8024, 0.7816, 0.7853], ["O", 0.9435, 0.134, 0.406], ["O", 0.4186, 0.7858, 0.6199], ["Be", 0.113, 0.704, 0.7916], ["O", 0.9368, 0.0011, 0.6323], ["O", 0.4177, 0.138, 0.643], ["Be", 0.9155, 0.9679, 0.7079], ["O", 0.7328, 0.596, 0.3983], ["O", 0.6839, 0.4387, 0.8681], ["Be", 0.8857, 0.1583, 0.466], ["O", 0.7189, 0.7765, 0.2406], ["O", 0.3597, 0.5126, 0.7759], ["O", 0.7374, 0.6338, 0.509], ["O", 0.5079, 0.8515, 0.5042], ["Be", 0.1772, 0.2949, 0.5794], ["O", 0.6618, 0.347, 0.5147], ["O", 0.088, 0.7189, 0.5105], ["O", 0.6006, 0.0514, 0.6704], ["Be", 0.981, 0.8863, 0.373], ["Be", 0.513, 0.8701, 0.8418], ["O", 0.0768, 0.7775, 0.8352], ["O", 0.6618, 0.9412, 0.8166], ["O", 0.5525, 0.0873, 0.4474], ["O", 0.0305, 0.0993, 0.7488], ["O", 0.8627, 0.5648, 0.5791], ["O", 0.3176, 0.8925, 0.7034], ["Be", 0.8195, 0.6403, 0.34], ["Be", 0.7651, 0.8744, 0.6352], ["O", 0.4251, 0.9339, 0.8145], ["O", 0.4755, 0.7985, 0.7277], ["O", 0.6908, 0.9241, 0.5905], ["O", 0.5496, 0.758, 0.323], ["Be", 0.5109, 0.3429, 0.5269], ["O", 0.581, 0.6845, 0.4405], ["Be", 0.1801, 0.5176, 0.3891], ["O", 0.1, 0.0312, 0.3661], ["Be", 0.1789, 0.3294, 0.2679], ["O", 0.2267, 0.3728, 0.519], ["Be", 0.3004, 0.031, 0.6894], ["O", 0.0867, 0.2513, 0.3216], ["O", 0.1088, 0.9737, 0.5091], ["Be", 0.2491, 0.8588, 0.3833], ["O", 0.39, 0.1785, 0.5338], ["O", 0.484, 0.4285, 0.4734], ["O", 0.499, 0.2739, 0.2943], ["Be", 0.4639, 0.259, 0.7668], ["Be", 0.6719, 0.2576, 0.5658], ["Be", 0.1627, 0.381, 0.683], ["O", 0.3354, 0.5942, 0.3778], ["O", 0.8895, 0.8146, 0.7294], ["O", 0.2588, 0.3129, 0.696], ["Be", 0.944, 0.4115, 0.4755], ["O", 0.6443, 0.7054, 0.7827], ["O", 0.4836, 0.3971, 0.5907], ["Be", 0.465, 0.8958, 0.6759], ["Be", 0.7845, 0.5089, 0.5121], ["O", 0.1383, 0.6973, 0.6202], ["Be", 0.3619, 0.8289, 0.7603], ["Be", 0.2845, 0.1048, 0.82], ["O", 0.3763, 0.8556, 0.3543], ["Be", 0.1694, 0.8737, 0.5234], ["O", 0.0955, 0.3293, 0.622], ["Be", 0.4196, 0.0722, 0.5736], ["Be", 0.8171, 0.4598, 0.6368], ["Be", 0.8312, 0.9721, 0.4019], ["Be", 0.746, 0.7074, 0.4445], ["O", 0.6875, 0.3138, 0.6282], ["Be", 0.5131, 0.5628, 0.7841], ["Be", 0.104, 0.1756, 0.3825], ["Be", 0.5341, 0.0013, 0.5011], ["Be", 0.2299, 0.1121, 0.5331], ["Be", 0.1921, 0.179, 0.7304], ["Be", 0.1861, 0.5613, 0.27], ["O", 0.6022, 0.2634, 0.736], ["Be", 0.6614, 0.9065, 0.3452], ["Be", 0.0143, 0.3609, 0.2989], ["Be", 0.5703, 0.4472, 0.4088], ["Be", 0.7898, 0.6601, 0.574], ["Be", 0.1472, 0.8076, 0.6774], ["O", 0.241, 0.2306, 0.4253], ["H", 0.7241, 0.7033, 0.2197], ["H", 0.7635, 0.2131, 0.3114], ["H", 0.3616, 0.3664, 0.2181], ["H", 0.5821, 0.7402, 0.2845], ["H", 0.3771, 0.7274, 0.9069], ["H", 0.6317, 0.4811, 0.8823], ["H", 0.2923, 0.6795, 0.8305], ["H", 0.8338, 0.8737, 0.872]]}, "definitions": "The barrier for holes is the channel's valence edge less the insulator's, and that for electrons is the insulator's conduction edge less the channel's. By our own rule, the glass's valence edge passes over one filled level for every 20 anions, which in oxides usually puts it 0.2 to 0.7 eV under the highest, and with nitrogen can put it further. Its conduction edge passes over up to as many empty levels that are spread over fewer than ten atoms.", "run_times": ["r²SCAN and HSE06 on the channel in our DFT code, 2 runs (3 to 12 atoms): 8 to 30 s each on 16 vCPUs (AMD EPYC, Intel Xeon).", "melt, quench and vibrations of the glass with PET-MAD, 6 runs (152 atoms): 3,662 to 5,825 s each on 4 vCPUs (AMD EPYC).", "r²SCAN relaxation of the glass in our DFT code, 6 runs (152 atoms): 61 to 230 s each on 16 vCPUs (AMD EPYC, Intel Xeon).", "levels of the glass in our DFT code, once with HSE06 and twice with dielectric-dependent PBE0, 6 runs (152 atoms): 126 to 235 s each on 16 vCPUs (AMD EPYC, Intel Xeon).", "melt and quench of the film with PET-MAD, 16 runs (180 atoms): 1,250 to 4,261 s each on 4 vCPUs (AMD EPYC, Intel Xeon).", "relaxation of the sheet on the film with PET-MAD and D3, 16 runs (216 atoms): 590 to 1,308 s each on 4 vCPUs (AMD EPYC, Intel Xeon).", "r²SCAN+rVV10 relaxation of the stack in our DFT code, 16 runs (216 atoms): 37 to 129 s each on 16 vCPUs (AMD EPYC, Intel Xeon)."]}